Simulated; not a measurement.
{"property": "core-level binding energies and their shifts (XPS)", "surface": "hydroxylated wurtzite ZnO(10-10), with 3.0 terminal OH, 3.0 bridging OH and 3.0 H₂O per nm²", "species": "SiMe3Cl (chlorotrimethylsilane), after a reaction on the surface. It is split into C3H10OSi (with OH from the slab, with no bond to the surface) and Cl (bonded to the surface's Zn). Within the adsorbate 1 Si–Cl bond opened. Within the slab 1 Zn–O bond opened.", "structure_from": "r²SCAN+rVV10 in our DFT code relaxed it, after a search with a learned potential. That search was for the whole adsorbate and met this product on the way, so other products may lie lower, and the barrier to it wasn't calculated. In that functional it lies at -1.40 eV from the clean slab and the free adsorbate.", "series": ["Core levels of the products of the adsorption of trimethylsilyl compounds, Me3SiX, on hydroxylated wurtzite ZnO(10-10), with 3.0 terminal OH, 3.0 bridging OH and 3.0 H₂O per nm², changing the group X", "Core levels of the products of the adsorption of SiMe3Cl on wurtzite ZnO(10-10), changing how the surface is ended"], "slab": "The slab was cut from the bulk crystal, with 4 bilayers, of which the lowest 2 are held. Water was partly split on it, at places that were sought with the learned potential PET-MAD and ranked in r²SCAN+rVV10. Its back has the same ending, which is held too. Here its cell has 41 H, 80 O, 64 Zn, Si, 3 C and Cl in all, on 1.34 nm², which makes 0.75 of the added species per nm².", "definition": "A binding energy is the energy that takes one electron out of that atom's core shell, with the other electrons relaxed and the nuclei held, as in the main line of an X-ray photoelectron spectrum (XPS). It counts from the clean face's vacuum level, with the substrate's own lines held where they are on the clean face, as spectra are aligned in practice. A measured spectrum counts from the sample's Fermi level, and so lies several eV lower, so it's the distances between the lines here, the substrate's included, that compare with one. A shift is this line less the other, so that a positive one is a higher binding energy. Its initial-state part is the change in the depth of the shell's Kohn–Sham level without a hole, and its final-state part is the rest, which is negative where the hole is better screened. Satellites, multiplets and vibrations are left out.", "method": "Plane-wave PAW DFT in VASP 6.6.1, in r²SCAN, HSE06 and PBEsol, all on that one structure, with a cutoff of 450 eV, real-space projectors, Gaussian smearing of 0.05 eV, the Γ point, and the Coulomb kernel cut off across the vacuum. The PAW files are H, O, Zn, Si_GW, C and Cl_GW. Each energy is the difference of two self-consistent total energies, with and without the hole (ΔSCF). The hole is spherical and has no spin, and the rest of the core is frozen. The runs have no spin. The electron leaves the slab. Our own classical correction turns the thin slab, with a hole in every cell, into a thick solid with one hole. It treats the hole as a charge in a layered dielectric (after Komsa and Pasquarello, Phys. Rev. Lett. 110, 095505, 2013), whose permittivity is the slab's own answer to a field in r²SCAN. With a hole the bands' fillings are held, with few or no empty bands, so VASP's warnings of too few bands and of their order are expected. The energy is minimised until a step gains under 3 meV, or for at most 16 steps (twice, if those still gain over 30), in PBEsol from the ground state's orbitals, and then in each other functional from the last one's. That aims at the state which grows out of the ground state, though where the hole pulls an empty level down, electrons can drift into it. Charges are Bader's, from critic2, and count the hole's own. They're only a rough guide to a shift, since a hole makes its atom's basin swell, and the border between two atoms of one element moves easily. So a species' gain of Bader electrons overstates what the hole draws from the slab, most of all where its atom is bonded to the surface. A bond here is a distance within about 0.4 Å of the sum of two covalent radii. For H that is 0.3 Å, so a line's fragment may be named without an H that bridges to the surface.", "scale": "The calculation gives only differences, so each functional is made to match one measured line of each element, which no shift depends on: Si 2p3/2 at 107.1 eV in SiH4 gas (our estimate from the 107.3 eV that Ozaki et al., 2016 give for Si 2p, which we take for the doublet's centre); Cl 2p3/2 at 207.39 eV in HCl gas (as given by Beach, 1985); C 1s at 290.84 eV in CH4 gas (as given by Wang and Chong, 2025); Zn 2p3/2 at 1021.8 eV from the Fermi level in zinc (as given by the X-Ray Data Booklet), with HSE06 made to match r²SCAN on ZnMe2 gas instead; O 1s at 539.9 eV in H2O gas (as given by Ozaki et al., 2016). ", "known_errors": "Our lab check was on OH, water and small molecules on oxides, half of them on TiO₂. r²SCAN missed 14 measured shifts between two lines of one element in one sample by 0.30 eV on average, or 11% of their mean size (HSE06 by 0.31 eV and PBEsol by 0.29 eV), and by 1.1 at most, and had the right sign in 14 of the 14 of 0.2 eV or more. It missed 4 distances between lines of unlike elements by 0.34 eV on average, or 0.16% (HSE06 by 0.26 eV and PBEsol by 0.53 eV), and by 0.5 at most. That met our own marks. It had no case like this one, with such a species on this sort of substrate, so these values' errors may be larger. The scale of Zn is set in a metallic crystal, and carries over to other materials less well. On such scales r²SCAN's binding energies of gases were off from measurements by -0.1 to +0.1 eV for Sn, -1.2 to -0.3 eV for Ti, -1.1 to -0.3 eV for Cr, +0.3 to +0.4 eV for Fe and +0.2 to +0.9 eV for Co (at most 0.3%), and no other element was tested. A distance between such a line and another element's has that error too, and shifts between like compounds should be surer. On the molecules by which we chose the PAW files, r²SCAN's shifts differed on average from those of all-electron PySCF, whose whole core relaxes, by 0.18 eV for Si (7%; 6 molecules; 0.11 eV in the final-state part alone), 0.09 eV for Cl (3%; 7 molecules; 0.03 eV in the final-state part alone), 0.05 eV for C (1%; 10 molecules; 0.03 eV in the final-state part alone), 0.14 eV for Zn (6%; 3 molecules; 0.29 eV in the final-state part alone) and 0.03 eV for O (2%; 8 molecules; 0.05 eV in the final-state part alone). In tests on a few insulators and semiconductors, a line moved by 0.03 eV on average and 0.16 at most with the holes twice as far apart, at the same coverage (21 holes, in PBEsol); by 0.03 eV on average and 0.10 at most with a thicker slab (9 holes, in PBEsol); by 0.01 eV on average and 0.08 at most with a finer k-mesh (15 holes, in PBEsol); by 0.03 eV on average and 0.13 at most with a cutoff of 600 eV and exact projectors (9 holes, in r²SCAN). Between our thin slabs of one compound, the distance of the substrate's own lines from each other varies by up to about 0.4 eV (0.7 in SrTiO₃). No shift of a surface species from a free molecule was checked against measurements, and such a one also has the error of the face's vacuum level. The lines are for this coverage, and include the field of the species in the other cells. In three PBEsol tests outside metals, a quarter of the coverage moved a line by 0.14 to 0.37 eV, or 14 to 27% of the species' change to the vacuum level. A line also depends on its structure: bonds 0.02 Å shorter moved one molecule's Hf 4f by 0.22 eV.", "substrate": {"about": "Its own lines are of a hole on one atom near the clean slab's middle, which is only 6 Å under its outermost atoms, moved by their initial-state shifts to the mean of that element's atoms there.", "binding_energy_eV": {"Zn 2p3/2": {"r²SCAN": 1025.69, "HSE06": 1025.85, "PBEsol": 1025.55}, "O 1s": {"r²SCAN": 534.95, "HSE06": 534.95, "PBEsol": 535.05}}, "electronic_permittivity_in_the_slab's_middle_in_r²SCAN": 4.3, "change_of_the_vacuum_level_from_the_clean_face's_in_r²SCAN_eV": 0.01}, "lines": [{"line": "Si 2p3/2", "atom": "Si1", "which_is": "Si in C3H9Si, bonded to 3 C, and to O of the surface", "atoms_like_it_with_itself": 1, "bond_lengths_ang": {"C": [1.86, 1.86, 1.87], "surface O": [1.68]}, "height_over_the_clean_face's_outermost_heavy_atom_ang": 2.3, "binding_energy_eV": {"r²SCAN": 105.7, "HSE06": 105.79, "PBEsol": 105.6}, "shifts": [{"from": "free SiMe3Cl's Si bonded to 3 C and Cl", "eV": {"r²SCAN": -1.21, "HSE06": -1.16, "PBEsol": -1.3}, "initial-state_part_in_r²SCAN_eV": -0.48, "final-state_part_in_r²SCAN_eV": -0.73}], "in_r²SCAN": {"bader_charge_without_and_with_the_hole_e": [2.9, 2.14], "species'_gain_of_bader_electrons_with_the_hole": 0.23, "correction_for_the_hole's_images_already_included_eV": 3.23}}, {"line": "Cl 2p3/2", "atom": "Cl2", "which_is": "Cl, bonded to Zn of the surface", "atoms_like_it_with_itself": 1, "bond_lengths_ang": {"surface Zn": [2.24]}, "hydrogen_bonds": ["accepted from O, 2.26 Å from the H", "accepted from O, 2.26 Å from the H"], "height_over_the_clean_face's_outermost_heavy_atom_ang": 0.6, "binding_energy_eV": {"r²SCAN": 203.41, "HSE06": 203.45, "PBEsol": 203.38}, "shifts": [{"from": "free SiMe3Cl's Cl bonded to Si", "eV": {"r²SCAN": -1.91, "HSE06": -1.85, "PBEsol": -1.94}, "initial-state_part_in_r²SCAN_eV": -0.43, "final-state_part_in_r²SCAN_eV": -1.48}], "in_r²SCAN": {"bader_charge_without_and_with_the_hole_e": [-0.68, 0.04], "species'_gain_of_bader_electrons_with_the_hole": 0.23, "correction_for_the_hole's_images_already_included_eV": 2.9}}, {"line": "C 1s", "atom": "C3", "which_is": "C in C3H9Si, bonded to 3 H and Si", "atoms_like_it_with_itself": 3, "bond_lengths_ang": {"H": [1.09, 1.09, 1.09], "Si": [1.86]}, "height_over_the_clean_face's_outermost_heavy_atom_ang": 2.2, "binding_energy_eV": {"r²SCAN": 288.86, "HSE06": 288.96, "PBEsol": 288.82}, "shifts": [{"from": "free SiMe3Cl's C bonded to 3 H and Si", "eV": {"r²SCAN": -1.28, "HSE06": -1.21, "PBEsol": -1.38}, "initial-state_part_in_r²SCAN_eV": -0.32, "final-state_part_in_r²SCAN_eV": -0.96}], "in_r²SCAN": {"bader_charge_without_and_with_the_hole_e": [-0.71, -1.41], "species'_gain_of_bader_electrons_with_the_hole": 0.09, "range_of_the_like_atoms'_initial-state_shifts_from_this_one_eV": [-0.02, 0.06], "correction_for_the_hole's_images_already_included_eV": 3.2}}, {"line": "Zn 2p3/2", "atom": "Zn4", "which_is": "surface Zn bonded to 3 O, and to Cl of the species", "atoms_like_it_with_itself": 1, "bond_lengths_ang": {"O": [1.95, 1.96, 2.01], "species Cl": [2.24]}, "height_over_the_clean_face's_outermost_heavy_atom_ang": -1.6, "binding_energy_eV": {"r²SCAN": 1026.28, "HSE06": 1026.45, "PBEsol": 1026.14}, "shifts": [{"from": "the substrate's own line", "eV": {"r²SCAN": 0.6, "HSE06": 0.6, "PBEsol": 0.58}, "initial-state_part_in_r²SCAN_eV": 0.46, "final-state_part_in_r²SCAN_eV": 0.14}], "in_r²SCAN": {"bader_charge_without_and_with_the_hole_e": [1.25, 1.83], "correction_for_the_hole's_images_already_included_eV": 2.71}}, {"line": "O 1s", "atom": "O5", "which_is": "surface O bonded to H, and to Si of the species", "atoms_like_it_with_itself": 1, "bond_lengths_ang": {"H": [0.97], "species Si": [1.68]}, "hydrogen_bonds": ["accepted from O, 1.75 Å from the H", "donated to Cl, 2.26 Å from the H"], "height_over_the_clean_face's_outermost_heavy_atom_ang": 0.9, "binding_energy_eV": {"r²SCAN": 536.87, "HSE06": 536.89, "PBEsol": 536.78}, "shifts": [{"from": "the substrate's own line", "eV": {"r²SCAN": 1.91, "HSE06": 1.94, "PBEsol": 1.73}, "initial-state_part_in_r²SCAN_eV": 0.19, "final-state_part_in_r²SCAN_eV": 1.72}], "in_r²SCAN": {"bader_charge_without_and_with_the_hole_e": [-1.49, -0.96], "correction_for_the_hole's_images_already_included_eV": 3.06}}], "agreement_of_the_functionals": {"shifts_whose_sign_they_agree_on": 5, "shifts_whose_sign_they_disagree_on": 0, "their_mean_span": "0.12 eV, or 9% of the shifts' mean size"}, "clean_face's_top_atoms'_binding_energies_in_r²SCAN_eV": ["O bonded to H and Zn, 0.0 Å deep: 536.17", "Zn bonded to 4 O, 1.6 Å deep: 1026.02", "O bonded to 2 H and Zn, 0.0 Å deep: 537.30", "O bonded to H and 3 Zn, 1.6 Å deep: 536.60", "O bonded to 3 Zn, 1.6 Å deep: 534.72", "O bonded to 4 Zn, 2.6 Å deep: 534.95", "Zn bonded to 4 O, 2.6 Å deep: 1025.92"], "structure": {"about": "In Å, with z along the outward normal. The atoms with lines are numbered, and the rest of the species and the slab's nearest atoms follow.", "cell_ang": [[12.903, 0.0, 0.0], [0.0, 10.392, 0.0], [0.0, 0.0, 28.0]], "atoms": ["Si1 0.00 0.00 0.00", "Cl2 0.62 3.38 -1.71", "C3 1.85 -0.13 -0.16", "Zn4 0.37 3.62 -3.92", "O5 -0.62 0.56 -1.46", "H 2.29 -0.66 0.70", "H 2.14 -0.68 -1.06", "H 2.31 0.86 -0.21", "C -0.80 -1.66 0.31", "H -0.07 -2.46 0.49", "H -1.44 -1.61 1.20", "H -1.46 -1.96 -0.51", "C -0.45 1.22 1.33", "H -0.02 2.20 1.13", "H -1.53 1.33 1.41", "H -0.08 0.88 2.31", "H -0.66 1.53 -1.48", "H 0.18 0.48 -3.01", "O -1.24 2.98 -4.84", "O 1.95 2.98 -4.89", "O 0.36 5.62 -4.09", "H 0.13 7.74 -1.63", "H 2.73 2.60 -1.91", "H 2.34 7.65 -2.18", "H 0.42 6.12 -3.23", "O -3.13 -2.73 -2.35", "O 3.33 7.66 -2.35", "O 0.34 0.29 -3.97", "O 0.71 7.63 -2.39", "H -2.99 1.54 -2.74", "H 3.57 1.55 -2.77", "O 3.60 2.47 -2.34", "H -2.98 -3.64 -2.75", "H -4.11 -2.72 -2.15", "Zn 2.01 1.01 -4.85", "Zn 3.58 3.67 -3.99", "Zn -1.26 3.60 -6.74", "Zn -2.88 3.65 -3.93", "Zn 1.96 3.60 -6.77", "Zn -1.33 1.01 -4.87"]}, "run_times": ["the ground state of a slab in VASP, in PBEsol and then r²SCAN and then HSE06, with its answer to a field (190 atoms): 3,725 s on 16 vCPUs (AMD EPYC).", "a core hole of a slab in VASP, in PBEsol and then r²SCAN and then HSE06, 5 runs (190 atoms): 2,747 to 4,565 s each on 16 vCPUs (AMD EPYC)."]}